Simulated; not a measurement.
{"formula": "LiGa(SeO4)2", "space_group": "C2/m", "property": "orbital make-up of the electronic states", "method": {"name": "r²SCAN, with Löwdin's projections of the states", "program": "our DFT code", "known_error": "In our tests on 61 crystals, our DFT code and VASP agreed within 0.05 eV on a centre and 1 point on a share nine times in ten, but another choice of orbitals often changes a share by 10 to 60% of itself, and typically moves a centre by 0.1 eV, or by 0.3 for an early metal's d and 0.7 for a metal's p."}, "notes": ["Our DFT code projects the states on free atoms' orbitals, made orthogonal by Löwdin's method, and our own script averages over energy, so counts and shares are approximate.", "A shell's centre is the mean energy of the middle 80% of its filled states, over all its element's atoms, and its marks are the means around their 10% and 90% points. Its count includes its share of the bonds, so a formally empty shell has one too.", "What a shell has below the lowest energy that is counted, as in the 2s bands of N, O and F, is left out, so its count can be short.", "Energies are from the valence-band top, and states are counted down to −12 eV, or −17 for Ga 4s. A shell may have gaps between its marks, so its centre is a mean and needn't be a level. Weight in a distant band can pull a mark far out, and the centre too.", "The shares of the highest filled and the lowest empty state are means over any states that are degenerate with them. Those within 0.3 eV can differ, since a flatter band nearby can outweigh that state.", "These states are calculated without spin–orbit coupling, which would split Se 4p.", "The remaining notes are on the crystal's structure and ground state.", "The gap in r²SCAN is typically 20 to 30% too narrow, by our tests."], "caution": "Some of these results are doubtful; see the notes after them.", "values": {"filled_shells": {"Ga 4s": {"electrons_per_atom": 0.5, "centre_eV": -7.34, "lower_mark_eV": -10.8, "upper_mark_eV": -3.4}, "Ga 4p": {"electrons_per_atom": 0.8, "centre_eV": -5.49, "lower_mark_eV": -9.9, "upper_mark_eV": -2.5}, "Se 4p": {"electrons_per_atom": 1.4, "centre_eV": -5.69, "lower_mark_eV": -7.1, "upper_mark_eV": -3.2}, "O 2p": {"electrons_per_atom": 4.9, "centre_eV": -2.59, "lower_mark_eV": -6.6, "upper_mark_eV": -0.7}}, "shares_within_0.3_eV_of_the_valence_band_top_percent": {"O 2p": 97, "Se 4p": 1, "the rest": 2}, "shares_within_0.3_eV_of_the_conduction_band_bottom_percent": {"O 2p": 30, "Ga 4s": 17, "Se 4p": 2, "Ga 4p": 1, "the rest": 50}, "shares_of_the_highest_filled_state_percent": {"O 2p": 98, "the rest": 1}, "shares_of_the_lowest_empty_state_percent": {"O 2p": 28, "Ga 4s": 17, "Se 4p": 2, "the rest": 53}}, "structure": {"cell": {"a": 8.071, "b": 5.388, "c": 6.548, "beta": 92.1}, "sites": [["Li", "2a", 0, 0, 0], ["Ga", "2c", 0, 0, 0.5], ["Se", "4i", 0.3479, 0, 0.2627], ["O", "4i", 0.2437, 0, 0.05], ["O", "4i", 0.2368, 0, 0.4697], ["O", "8j", 0.0279, 0.2519, 0.7236]], "relaxed_in": "r²SCAN", "starting_structure": "a calculated one, made by putting other elements into a structure from the Materials Project or the Crystallography Open Database and relaxing it with the learned potential PET-OMat"}, "ground_state": {"method": "r²SCAN", "program": "our DFT code", "energy_above_hull_meV_per_atom": 2, "magnetic_order": "none"}, "notes_on_the_results": {"notes": ["The rest of the states lies in shells that aren't named, such as most elements' outer s, or in no orbital, as between the atoms. At the conduction-band bottom it is so large that the named shells are a poor description. Most metals' empty p shells aren't projected on, so their neighbours' counts and shares take in part of that weight."]}, "run_times": {"this_property": ["Our DFT code, r²SCAN single point with density of states (12 atoms, 144 k-points, 1,521-point k-mesh for the density of states): 29 s on 16 vCPUs (Intel Xeon)."]}}